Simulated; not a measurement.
{"material": "perovskite SrTiO₃ with 4 Ca for Sr in 8 formula units, with its cations in a quasi-random order, stress-free", "wanted": "its permittivity, soft modes and gap, as a capacitor's dielectric", "series": ["perovskite SrTiO₃ with 4 M for Sr in 8 formula units, with its cations in a quasi-random order, stress-free: M changes", "perovskite SrTiO₃ with n times 1 Ca for Sr, with its cations in a quasi-random order, stress-free: the share changes", "perovskite ATiO₃ with 4 Ca for A in 8 formula units, with its cations in a quasi-random order, stress-free: A changes", "perovskite SrMO₃ with 4 Ca for Sr in 8 formula units, with its cations in a quasi-random order, stress-free: M changes"], "method": "Plane-wave PAW DFT in VASP 6.6.1 (a patched build, r10), at 0 K and without spin, in a neutral periodic cell, Sr₄Ca₄Ti₈O₂₄. It has a cutoff of 600 eV, mostly the GW potentials, a correction for Pulay stress, and 8 k-points, moved a quarter of a step off Γ. Its cations' order is the one in that cell whose pair correlations are nearest to a random alloy's. The learned potential PET-MAD searched for distortions from 34 shaken starts, and PBEsol relaxed its lowest 3 minima and went on from the lowest. As the cell repeats, its added Ca atoms form an endless network of sites under 4 Å apart. Each functional relaxed the atoms and the lattice itself, and went on downhill wherever a vibration at Γ was unstable, alone or with a strain, whose stiffness was taken from the learned potential. So only distortions with this cell's period were tried. Force constants are by central differences: along all 117 directions in PBEsol, and along the soft and polar ones (18 in r²SCAN+rVV10 and 18 in the LDA) in the others, with PBEsol's between the rest. Optical permittivities and Born charges are by perturbation theory, which VASP doesn't have for meta-GGAs. So each permittivity that is labelled r²SCAN+rVV10 has that functional's structure and forces, but PBEsol's optical part and Born charges on that structure. For fields of 1 MV/cm, the atoms are relaxed at fixed strain under the field's forces on their zero-field Born charges, with the symmetry that the field leaves. Gaps are on a finer mesh through Γ. A hybrid's is for the r²SCAN+rVV10 structure, as PBEsol's gap there plus the hybrid's change from it on a coarse mesh. The dielectric-dependent hybrid is PBE0 with its share of exact exchange set to 1 over PBEsol's mean optical permittivity there.", "definitions": "Permittivities are relative and at fixed strain, for one domain with classical ions at 0 K, and have no part from moving walls, hopping defects or carriers. a, b and c are the conventional axes of the ideal perovskite structure, as this cell deforms them. Where it shears them, values along a, b and c are along the three perpendicular directions that lie nearest to them. A mean is a third of the trace. A numerical range is for every force constant being 0.1 eV/Å² stiffer or softer, and a permittivity is given as over a value where a direction that carries a dipole is too flat to resolve. The permittivity between two fields is the change in electric displacement over the change in field, each applied to the relaxed cell. An axis's soft mode is the lowest transverse vibration that gives at least a tenth of the ions' permittivity along it, or else the one that gives most. Where several give about a tenth, a slight change in the forces can change which that is. A negative frequency is an imaginary one. A polar distortion is one that allows a polarisation which the ions on their ideal sites wouldn't, and may be only a dopant's off-centring. Shifts are from the nearest ideal sites, less the anions' mean shift. Their polarisation has no part from the electrons, and includes that of the atoms that move around a dopant or vacancy, which isn't ferroelectricity. Space groups hold within 0.012 Å, and coordinations are Hoppe's effective ones. A cell's framework is the bonds of the cations on Ti's sites, up to 1.3 times each one's mean length. The cell counts as its phase while it keeps most of the ideal framework's bonds, gains few others, and keeps roughly its shape, so it may be tilted, distorted, or rebuilt around a dopant.", "known_errors": ["Against measurements, where the first method is judged by marks that were set beforehand. In these checks alone, a cell with any polar distortion counts as having a 1/ε of 0, since none of the measured crystals is ferroelectric.", "1/ε of titanates and KTaO₃ at room temperature, in r²SCAN+rVV10, PBEsol and the LDA: 5 values are off by a mean 46%, 61% and 32%, or with signs −43%, −61% and −12% (mark 20%). That misses. Scored again afterwards, with each polar cell's own permittivity: 5 values are off by a mean 36%, 42% and 32%, or with signs −33%, −41% and −12%.", "1/ε of rutile, titanates and BaZrO₃ under 50 K, in r²SCAN+rVV10, PBEsol and the LDA: 6 values are off by a mean 32%, 49% and 31%, or with signs −27%, −49% and −2.7% (mark 20%). That misses.", "1/ε between undoped oxides or their axes, in r²SCAN+rVV10, PBEsol and the LDA: 20 changes are off by 23%, 24% and 26% of their mean size (mark 50%); the sign is right in 20, 20 and 20 of 20 (mark 80%). That passes. Scored again afterwards, with each polar cell's own permittivity: 20 changes are off by 24%, 26% and 26% of their mean size; the sign is right in 20, 19 and 20 of 20.", "1/ε with doping or alloying, in rutile, perovskites and MgO, where Al in rutile has only a sign, in r²SCAN+rVV10, PBEsol and the LDA: 7 changes are off by 132%, 122% and 136% of their mean size (mark 50%); the sign is right in 8, 5 and 7 of 10 (mark 80%). That misses. Scored again afterwards, with each polar cell's own permittivity: 7 changes are off by 62%, 72% and 63% of their mean size; the sign is right in 8, 6 and 7 of 10.", "Whether a crystal, alloy or strained film is ferroelectric when cold, in r²SCAN+rVV10, PBEsol and the LDA: it's right in 17, 15 and 17 of 19 (mark 80%). That passes.", "SrTiO₃'s permittivity between ±1 MV/cm at room temperature, from a fit that is probably extrapolated, and which of two directions in rutile a field lowers more, in r²SCAN+rVV10, PBEsol and the LDA: 1 value is off by 39%, 54% and 17%, or with signs 39%, 54% and 17% (mark 30%); the sign is right in 1, 1 and 1 of 1 (mark 100%). That misses.", "Undoped oxides' soft modes at room temperature, in r²SCAN+rVV10, PBEsol and the LDA: 11 values are off by a mean 17%, 27% and 15%, or with signs −14%, −27% and −9% (mark 15%). That misses.", "Undoped oxides' lattice constants at room temperature, in r²SCAN+rVV10, PBEsol and the LDA: 12 values are off by a mean 0.2%, 0.3% and 1.2%, or with signs −0.2%, −0.3% and −1.2% (mark 0.5%). That passes.", "Undoped oxides' optical permittivity, which for the first method is PBEsol's on its structure, in r²SCAN+rVV10, PBEsol and the LDA: 7 values are off by a mean 15%, 16% and 15%, or with signs 15%, 16% and 15% (mark 10%). That misses.", "Undoped oxides' gaps, mostly optical ones, in HSE06, the dielectric-dependent hybrid, r²SCAN+rVV10, PBEsol and the LDA: 18 values are off by a mean 8%, 6%, 29%, 42% and 40%, or with signs −2.6%, 3.0%, −29%, −42% and −40% (mark 10%); 11 changes are off by 38%, 20%, 38%, 48% and 43% of their mean size (mark 50%); the sign is right in 10, 11, 10, 9 and 10 of 11 (mark 80%). That passes.", "Undoped SrTiO₃ is slightly ferroelectric here in r²SCAN+rVV10 and PBEsol, but not in the LDA, so a change that undoes this can raise its permittivity. The real crystal isn't polar even when cold, because of its ions' quantum motion, which is left out here.", "A ferroelectric cell's permittivity is that of one frozen domain. So a dopant or strain that makes it more polar can lower it here, and yet raise it at room temperature, by bringing the Curie point nearer. No such permittivity has a check against measurements.", "A finer k-mesh moved a soft mode's force constant by up to 0.1 eV/Å² in rutile, anatase and SrTiO₃, which is about 3% of a permittivity of 100, and 30% of one of 1,000. Equivalent axes can differ by as much. Four cases were repeated whole on finer meshes, which moved their gaps by under 1%.", "In the first 63 repeats in Quantum ESPRESSO, with other potentials, PBEsol's 1/ε differed by a median 3%. Soft crystals differed more: KTaO₃'s permittivity was about 330 here and 2,500 there, and BaO's 109 and 75.", "A doped cell is one arrangement, and not an average over them. So the arrangement, and the cell's shape, can decide the sign of a change, and of a trend with the share.", "The learned potential slightly favours polar forms. Of the first 135 cells that were searched again from another seed, two ended lower, by 1 and 4 meV per formula unit. "], "doubts": ["Some of these results are doubtful; see the notes after them."], "static_permittivity_along_a_b_c": {"r²SCAN+rVV10": [37.4, 244, 119], "PBEsol": [36.5, 355, 127], "LDA": [42.2, 341, 106]}, "optical_permittivity_along_a_b_c": {"PBEsol on the r²SCAN+rVV10 structure": [5.5, 6.05, 6.06], "PBEsol": [5.45, 6.01, 6.03], "LDA": [5.67, 6.11, 6.14]}, "along b (the most polarisable axis in PBEsol)": {"static_permittivity's_numerical_range": {"r²SCAN+rVV10": [205, 311], "PBEsol": [263, 600], "LDA": [244, 660]}, "permittivity_between_fields_of_±1_MV_per_cm": {"r²SCAN+rVV10": 167, "PBEsol": 184, "LDA": 175}, "polarisation_gained_in_each_field_uC_per_cm2": {"r²SCAN+rVV10": [14.7, 14.7], "PBEsol": [16.22, 16.22], "LDA": [15.42, 15.42]}, "energy_stored_in_each_field_J_per_cm3": {"r²SCAN+rVV10": [6.21, 6.21], "PBEsol": [6.23, 6.23], "LDA": [5.98, 5.98]}}, "soft_mode_along_a_b_c_per_cm": {"r²SCAN+rVV10": [109, 55, 106], "PBEsol": [53, 42, 100], "LDA": [64, 39, 106]}, "its_share_of_the_ions'_permittivity": {"r²SCAN+rVV10": [0.13, 0.72, 0.36], "PBEsol": [0.11, 0.79, 0.34], "LDA": [0.13, 0.8, 0.19]}, "the_cell's_lowest_and_highest_optical_vibration_per_cm": {"PBEsol": [42, 814]}, "gap_eV": {"r²SCAN+rVV10": 2.46, "PBEsol": 2.07, "LDA": 2.09, "HSE06": 3.61, "dielectric-dependent hybrid": 3.61}, "dielectric-dependent_hybrid's_share_of_exact_exchange": 0.17, "space_group": {"r²SCAN+rVV10": "Pmm2, with a polar distortion", "PBEsol": "Pmm2, with a polar distortion", "LDA": "Pmm2, with a polar distortion"}, "a_b_c_A": {"r²SCAN+rVV10": [3.914, 3.849, 3.84], "PBEsol": [3.918, 3.839, 3.832], "LDA": [3.859, 3.806, 3.803]}, "angles_deg": {"r²SCAN+rVV10": [90.0, 90.0, 90.0], "PBEsol": [90.0, 90.0, 90.0], "LDA": [90.0, 90.0, 90.0]}, "volume_per_formula_unit_A3": {"r²SCAN+rVV10": 57.85, "PBEsol": 57.65, "LDA": 55.86}, "mean_polar_shift_of_Ti_along_a_b_c_A": {"r²SCAN+rVV10": [-0.159, 0.0, 0.0], "PBEsol": [-0.169, 0.0, 0.0], "LDA": [-0.141, 0.0, 0.0]}, "mean_angle_at_the_anions_that_join_octahedra_deg": {"r²SCAN+rVV10": 160.9, "PBEsol": 160.1, "LDA": 159.7}, "what_explains_them_in_r²SCAN+rVV10": {"by_element": {"Sr": {"mean_bond_A": 2.678, "shortest_bond_A": 2.455, "coordination": 10.3, "largest_shift_A": 0.17, "mean_PBEsol_born_charge_along_a_b_c_e": [2.67, 2.54, 2.47]}, "Ca": {"mean_bond_A": 2.508, "shortest_bond_A": 2.375, "coordination": 8.2, "largest_shift_A": 0.5, "mean_PBEsol_born_charge_along_a_b_c_e": [2.49, 2.52, 2.58]}, "Ti": {"mean_bond_A": 1.937, "shortest_bond_A": 1.819, "coordination": 5.6, "largest_shift_A": 0.19, "mean_PBEsol_born_charge_along_a_b_c_e": [5.76, 6.78, 6.83]}, "O": {"largest_shift_A": 0.38, "mean_PBEsol_born_charge_along_a_b_c_e": [-2.78, -3.1, -3.12]}}, "framework's_bonds": {"ideal": 48, "lost": 0, "new": 0}, "valence_edge": {"over_the_mean_potential_at_the_oxygen_cores_eV": 122.19, "elements'_shares": {"O": 0.98}}, "conduction_edge": {"over_the_mean_potential_at_the_oxygen_cores_eV": 124.65, "elements'_shares": {"Ti": 0.94}}}, "changes": {"from": "perovskite SrTiO₃, stress-free", "1000 over the mean static permittivity": {"r²SCAN+rVV10": 6.0, "PBEsol": 2.7, "LDA": 4.6, "methods_agree_on_the_sign": "yes"}, "the permittivity between fields of ±1 MV/cm along the most polarisable axis": {"r²SCAN+rVV10": -72.0, "PBEsol": -83.0, "LDA": -20.0, "methods_agree_on_the_sign": "yes"}, "the gap, in eV": {"r²SCAN+rVV10": 0.08, "PBEsol": -0.05, "LDA": 0.11, "HSE06": 0.12, "dielectric-dependent hybrid": 0.19, "methods_agree_on_the_sign": "no"}}, "r²SCAN+rVV10_structure": {"cell_A": [[7.829, 0.0, 0.0], [0.0, 7.698, 0.0], [0.0, 0.0, 7.68]], "fractional_positions": {"Sr": "0.0061 0.0000 0.0000; 0.0008 0.0000 0.5000; 0.9879 0.5000 0.5000; 0.5037 0.0000 0.0000", "Ca": "0.9451 0.5000 0.0000; 0.4510 0.0000 0.5000; 0.4924 0.5000 0.0000; 0.4868 0.5000 0.5000", "Ti": "0.2421 0.2570 0.2456; 0.2421 0.2570 0.7544; 0.2421 0.7430 0.2456; 0.2421 0.7430 0.7544; 0.7354 0.2470 0.2560; 0.7354 0.2470 0.7440; 0.7354 0.7530 0.2560; 0.7354 0.7530 0.7440", "O": "0.2949 0.2492 0.0000; 0.0097 0.2847 0.2165; 0.2310 0.0000 0.2534; 0.2300 0.2577 0.5000; 0.0097 0.2847 0.7835; 0.2310 0.0000 0.7466; 0.2949 0.7508 0.0000; 0.0097 0.7153 0.2165; 0.3030 0.5000 0.2505; 0.2300 0.7423 0.5000; 0.0097 0.7153 0.7835; 0.3030 0.5000 0.7495; 0.7194 0.2762 0.0000; 0.5070 0.2163 0.2870; 0.7828 0.0000 0.2279; 0.7907 0.2368 0.5000; 0.5070 0.2163 0.7130; 0.7828 0.0000 0.7721; 0.7194 0.7238 0.0000; 0.5070 0.7837 0.2870; 0.7231 0.5000 0.2734; 0.7907 0.7632 0.5000; 0.5070 0.7837 0.7130; 0.7231 0.5000 0.7266"}}, "notes_on_the_results": {"doubts": ["In r²SCAN+rVV10, PBEsol and the LDA a vibration that carries a dipole is so soft that the static permittivity along b (the most polarisable axis in PBEsol) is uncertain by more than 20%.", "In r²SCAN+rVV10, PBEsol and the LDA the cell is polar, so its permittivity may be a frozen ferroelectric's, and far from that at room temperature."]}, "run_times": ["a search with the learned potential PET-MAD, 3 runs (20 to 40 atoms): 93 to 157 s each on 16 vCPUs (AMD EPYC, Intel Xeon).", "PBEsol relaxation in VASP, 4 runs (40 atoms): 291 to 448 s each on 32 vCPUs (AMD EPYC, Intel Xeon).", "PBEsol forces on displaced atoms in VASP, 5 runs (40 atoms): 858 to 2,093 s each on 32 vCPUs (AMD EPYC, Intel Xeon).", "r²SCAN+rVV10 relaxation in VASP (40 atoms): 1,274 s on 32 vCPUs (AMD EPYC).", "PBEsol permittivity and Born charges by perturbation theory in VASP, 2 runs (40 atoms): 2,431 to 2,744 s each on 32 vCPUs (AMD EPYC).", "r²SCAN+rVV10 forces on displaced atoms in VASP, 4 runs (40 atoms): 904 to 1,155 s each on 32 vCPUs (AMD EPYC).", "r²SCAN+rVV10 relaxation under constant forces in VASP, 2 runs (40 atoms): 1,119 to 1,259 s each on 32 vCPUs (AMD EPYC, Intel Xeon).", "r²SCAN+rVV10 levels on a fine mesh in VASP (40 atoms): 812 s on 32 vCPUs (AMD EPYC).", "PBEsol relaxation under constant forces in VASP (40 atoms): 781 s on 32 vCPUs (AMD EPYC).", "PBEsol levels on a fine mesh in VASP, 2 runs (40 atoms): 461 to 520 s each on 32 vCPUs (AMD EPYC).", "LDA relaxation in VASP (40 atoms): 902 s on 32 vCPUs (AMD EPYC).", "LDA forces on displaced atoms in VASP, 2 runs (40 atoms): 241 to 1,967 s each on 32 vCPUs (AMD EPYC).", "LDA permittivity and Born charges by perturbation theory in VASP (40 atoms): 1,385 s on 32 vCPUs (AMD EPYC).", "LDA relaxation under constant forces in VASP (40 atoms): 432 s on 32 vCPUs (Intel Xeon).", "LDA levels on a fine mesh in VASP (40 atoms): 494 s on 32 vCPUs (AMD EPYC).", "HSE06 single point in VASP, 3 runs (20 to 40 atoms): 371 to 1,207 s each on 32 vCPUs (AMD EPYC).", "dielectric-dependent hybrid single point in VASP (40 atoms): 1,003 s on 32 vCPUs (Intel Xeon).", "PBEsol relaxation in VASP, 4 runs (20 atoms): 103 to 316 s each on 16 vCPUs (AMD EPYC, Intel Xeon).", "PBEsol forces on displaced atoms in VASP, 4 runs (20 atoms): 582 to 1,289 s each on 16 vCPUs (AMD EPYC).", "r²SCAN+rVV10 relaxation in VASP, 3 runs (20 atoms): 293 to 1,237 s each on 16 vCPUs (AMD EPYC).", "PBEsol permittivity and Born charges by perturbation theory in VASP, 2 runs (20 atoms): 872 to 1,308 s each on 16 vCPUs (AMD EPYC).", "r²SCAN+rVV10 forces on displaced atoms in VASP, 6 runs (20 atoms): 498 to 1,066 s each on 16 vCPUs (AMD EPYC, Intel Xeon).", "LDA relaxation in VASP, 2 runs (20 atoms): 141 to 856 s each on 16 vCPUs (AMD EPYC).", "LDA forces on displaced atoms in VASP, 4 runs (20 atoms): 135 to 623 s each on 16 vCPUs (AMD EPYC).", "PBEsol levels on a fine mesh in VASP, 2 runs (20 atoms): 107 to 176 s each on 16 vCPUs (AMD EPYC, Intel Xeon)."]}